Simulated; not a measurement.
{"formula": "CdGaAsS", "space_group": "R3m", "property": "vacancy", "of": {"defect": "S vacancy", "charge": 0}, "method": {"name": "r²SCAN supercell, relaxed in a fixed cell", "program": "dft", "known_error": "In 25 pure metals the vacancy's energy was 0.3 eV from the measured one on average and up to 1.1 eV off, and five vacancies other than O's in compounds with a gap were 0.2 to 1.1 eV too low; no alloy or metallic compound was checked, and of magnetic compounds only two oxides, whose O vacancies were 0.3 and 0.9 eV too high."}, "notes": ["It is in a supercell of 64 atoms that repeats every 11.5 Å.", "In the compound the chemical potential of S is at most its element's, and wherever it is lower, the vacancy costs less by as much.", "Only the neutral defect was calculated, though in a crystal with a gap a charged one may cost less."], "values": {"formation_energy_with_its_atom_put_in_its_element_eV": 2.81, "the_same_with_no_atom_moved_eV": 3.68, "element_as": "orthorhombic S₈ (space group Fddd)", "change_of_net_moment_muB": 0.0}, "structure": {"cell": {"a": 4.05, "c": 20.212}, "sites": [["Cd", "3a", 0, 0, 0], ["Ga", "3a", 0, 0, 0.4996], ["As", "3a", 0, 0, 0.8709], ["S", "3a", 0, 0, 0.3844]], "relaxed_in": "r²SCAN", "starting_structure": "a calculated one, made by putting other elements into a structure from the Materials Project or the Crystallography Open Database and relaxing it with the learned potential PET-OMat"}, "ground_state": {"method": "r²SCAN", "program": "dft", "energy_above_hull_meV_per_atom": 12, "magnetic_order": "none"}, "notes_on_the_results": {"notes": ["Relaxing moves the nearest atoms: 1 Ga by 0.32 Å outwards; 3 Cd by 0.58 Å inwards. The distances that shorten by 0.4 Å or more, to under 3.6 Å, are 3 Cd–Cd from 4.05 to 3.05 Å.", "The crystal's gap in r²SCAN is 1.00 eV, and the vacancy leaves no level deep in it, and no free electrons or holes. Its filled levels lie in the valence band or near it, so any electrons that it frees lie that low, which doesn't rule out a deep donor.", "A learned potential (PET-OMat) gave DFT its first guess, and found no other low minimum by pushing the atoms around this vacancy. From the undistorted crystal, DFT reached the same energy.", "The remaining notes are on the crystal's structure and ground state.", "At its size, the gap in r²SCAN is typically 20 to 40% too narrow, by our tests, and can be under half the real one."]}, "run_times": {"this_property": ["The learned potential PET-OMat, relaxations of a supercell with a vacancy (63 atoms, 1 defect position): 42 s on 16 vCPUs (AMD EPYC).", "r²SCAN relaxation in a fixed cell, 3 runs (2×2×2 k-mesh): from 19 s (64 atoms, 5 steps) to 51 s (63 atoms, 9 steps) on 16 vCPUs (AMD EPYC), summing to 1.7 min.", "r²SCAN single point, 6 runs (63 atoms): from 20 s (2×2×2 k-mesh) to 62 s (32 k-points) on 16 vCPUs (AMD EPYC), summing to 3.7 min.", "r²SCAN single point (4 atoms, 128 k-points): 4 s on 4 vCPUs (AMD EPYC).", "Together these used 98 vCPU-minutes.", "Its runs, timed or not, include those on the perfect crystal, but not any shared ones behind its element's energy."]}}